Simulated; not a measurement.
{"formula": "Sr2CuAsP", "space_group": "Pmmn", "property": "electric field gradients and quadrupole couplings", "method": {"name": "r²SCAN+rVV10", "program": "dft", "known_error": "In our tests on 74 crystals, 83 quadrupole couplings of various elements lay typically 10% from the measured ones, and within 25% four times in five, though small ones can be far off."}, "notes": ["The gradients are for atoms at rest. Vzz is the tensor's principal value of largest size. A coupling is the size of eQVzz/h, for the isotope's tabulated quadrupole moment Q (Stone, IAEA, INDC(NDS)-0833, 2021)."], "caution": "Some of these results are doubtful; see the notes after them.", "values": {"sites": {"Sr": {"Vzz_1e21_V_per_m2": -1.83, "asymmetry": 0.73, "isotope": "87Sr", "quadrupole_coupling_size_MHz": 13.5, "highest_NQR_line_MHz": 2.15}, "Cu": {"Vzz_1e21_V_per_m2": 6.19, "asymmetry": 0.24, "Vzz_axis": "along b", "isotope": "63Cu", "quadrupole_coupling_size_MHz": 32.9, "highest_NQR_line_MHz": 16.6}, "As": {"Vzz_1e21_V_per_m2": 15.9, "asymmetry": 0.58, "isotope": "75As", "quadrupole_coupling_size_MHz": 119, "highest_NQR_line_MHz": 62.9}, "P": {"Vzz_1e21_V_per_m2": -2.71, "asymmetry": 0.64}}}, "structure": {"origin_choice": 2, "cell": {"a": 4.006, "b": 8.297, "c": 7.528}, "sites": [["Sr", "4e", 0.25, 0.0175, 0.245], ["Cu", "2a", 0.25, 0.25, 0.5933], ["As", "2a", 0.25, 0.25, 0.9057], ["P", "2b", 0.25, 0.75, 0.5525]], "relaxed_in": "r²SCAN+rVV10", "starting_structure": "a calculated one from the Alexandria database"}, "ground_state": {"method": "r²SCAN+rVV10", "program": "dft", "energy_above_hull_meV_per_atom": 69, "magnetic_order": "none"}, "notes_on_the_results": {"notes": ["By Löwdin's projections, Cu's d orbitals hold 9.68 electrons, and dxy + dx²−y² − (dxz + dyz)/2 − dz² is −0.14, with z along the axis of Vzz. These counts move charge from anions to cations, so they compare only between sites with like neighbours, and to about 0.03 electron. A positive imbalance makes Vzz more positive, but uneven p orbitals, which aren't counted, often outweigh it.", "At Sr, As and P, a coarser mesh of k-points may change the gradient by up to a quarter, or by 0.04 × 10²¹ V/m² where it is small."]}, "run_times": {"this_property": ["r²SCAN+rVV10 single point with electric field gradients, 2 runs (10 atoms): 19 s (780 k-points) and 29 s (1,568 k-points) on 16 vCPUs (AMD EPYC).", "r²SCAN+rVV10 single point (10 atoms, 360 k-points): 18 s on 16 vCPUs (AMD EPYC).", "Together these used 18 vCPU-minutes."]}}